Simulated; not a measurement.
{"material": "amorphous Nb₀.₇Si₀.₃O₂.₃₅ on GaN", "family": "amorphous insulators on GaN and silicon carbide", "design": {"channel": "GaN", "host": "Nb", "guest": "Si", "share": 0.3, "nitrogen": 0}, "what": "one periodic stack of amorphous Nb₀.₇Si₀.₃O₂.₃₅ and GaN(0001), with two interfaces", "formula": "Ga120Nb24H18N120O89Si10", "method": "Quenched from the melt with the learned potential PET-MAD, and partly relaxed in r²SCAN with the channel's inner planes held. The barriers use this stack's line-up, HSE06 edges for the channel, and dielectric-dependent PBE0 edges for the vibrating glass. The channel is two mirrored halves, whose backs are capped with hydrogen and face each other across a gap.", "check_against_measurements": {"summary": "Barriers for holes were compared with 18 photoemission values from three groups, mostly of simple oxides on GaN. A change of insulator within one group's values was 0.63 eV off, against 1.03 eV for predicting no change, but among the metal oxides alone it was hardly better than predicting no change. Barriers for electrons failed the same check (1.6 eV off, no better than no change), and oxynitrides, the interface's own dipole and the other properties are unchecked.", "properties": {"barrier for holes": {"bar": "missed, with an error in a change of 0.63 eV, where 0.5 was allowed and predicting no change gives 1.03", "least_change_taken_as_resolved": "0.65 eV"}}, "failed": {"barrier for electrons": "an error in a change of 1.63 eV, against a bar of 0.50 and 1.60 for predicting no change"}}, "known_limit": "Against 12 measured cases on GaN and SiC, ten of this method's conduction edges were within about 0.8 eV, as often high as low. MgO's was about 3 eV too low, and that of an oxide of Al and Ti 1.5 eV too high. So a change in the barrier for electrons between insulators was no better than predicting none.", "caveats": ["By our own rule, a cell is partly crystallised if its cations' strongest Bragg peak is over half a perfect crystal's. Glassy ones have 0.15 to 0.4 of it, and some lie between.", "The hybrid's gaps of these glasses can miss those of real films by about 2 eV either way. Silica's is 9.9 eV against a measured 8.9 (Afanas'ev and Stesmans, 2000), and MgO's barriers on GaN are 2.3 eV for holes and 0.1 for electrons, against a measured 1.2 and 2.8 (Supardan and colleagues, 2019)."], "quench_ps": 13.8, "partly_crystallised": false, "strongest_bragg_peak_of_the_cations": 0.222, "barriers_ev": {"electrons": 1.055, "holes": 1.506}, "r2scan_gap_at_one_k_point_ev": 2.342, "largest_force_left_ev_angstrom": 0.148, "structure_from_learned_potential": {"lattice_angstrom": [[9.567, 5.524, 0.0], [-9.567, 5.524, 0.0], [0.0, 0.0, 52.888]], "sites_fractional": [["Ga", 0.0033, 0.5007, 0.5311], ["Ga", 0.1676, 0.8318, 0.5305], ["Ga", 0.0036, 0.0002, 0.5284], ["Ga", 0.1667, 0.3331, 0.53], ["Ga", 0.3417, 0.6685, 0.5299], ["Ga", 0.3317, 0.1614, 0.5308], ["Ga", 0.5042, 0.5016, 0.5334], ["Ga", 0.6701, 0.8411, 0.5319], ["Ga", 0.4946, 0.9948, 0.5295], ["Ga", 0.6673, 0.3336, 0.5243], ["Ga", 0.8342, 0.6723, 0.5301], ["Ga", 0.8349, 0.1674, 0.5304], ["N", 0.1711, 0.6651, 0.5187], ["N", 0.3305, 0.9975, 0.5176], ["N", 0.1706, 0.1688, 0.5178], ["N", 0.3372, 0.4966, 0.5193], ["N", 0.5055, 0.8358, 0.517], ["N", 0.4989, 0.3327, 0.5191], ["N", 0.6653, 0.6698, 0.5198], ["N", 0.837, 0.0024, 0.518], ["N", 0.665, 0.1649, 0.5185], ["N", 0.8345, 0.5023, 0.5184], ["N", 0.0019, 0.8333, 0.5174], ["N", 1.0, 0.3348, 0.5184], ["Ga", 0.1678, 0.6668, 0.4817], ["Ga", 0.3325, 0.9994, 0.4812], ["Ga", 0.1673, 0.1671, 0.4812], ["Ga", 0.3342, 0.4995, 0.482], ["Ga", 0.5011, 0.8333, 0.4811], ["Ga", 0.4977, 0.3334, 0.4813], ["Ga", 0.6657, 0.6674, 0.4823], ["Ga", 0.8331, 0.9995, 0.4814], ["Ga", 0.6663, 0.1645, 0.4808], ["Ga", 0.8354, 0.5021, 0.4809], ["Ga", 0.0008, 0.8336, 0.481], ["Ga", 0.0001, 0.3337, 0.4815], ["N", 0.0, 0.5, 0.4693], ["N", 0.1667, 0.8333, 0.4693], ["N", 0.0, 0.0, 0.4693], ["N", 0.1667, 0.3333, 0.4693], ["N", 0.3333, 0.6667, 0.4693], ["N", 0.3333, 0.1667, 0.4693], ["N", 0.5, 0.5, 0.4693], ["N", 0.6667, 0.8333, 0.4693], ["N", 0.5, 0.0, 0.4693], ["N", 0.6667, 0.3333, 0.4693], ["N", 0.8333, 0.6667, 0.4693], ["N", 0.8333, 0.1667, 0.4693], ["Ga", 0.0, 0.5, 0.4323], ["Ga", 0.1667, 0.8333, 0.4323], ["Ga", 0.0, 0.0, 0.4323], ["Ga", 0.1667, 0.3333, 0.4323], ["Ga", 0.3333, 0.6667, 0.4323], ["Ga", 0.3333, 0.1667, 0.4323], ["Ga", 0.5, 0.5, 0.4323], ["Ga", 0.6667, 0.8333, 0.4323], ["Ga", 0.5, 0.0, 0.4323], ["Ga", 0.6667, 0.3333, 0.4323], ["Ga", 0.8333, 0.6667, 0.4323], ["Ga", 0.8333, 0.1667, 0.4323], ["N", 0.1667, 0.6667, 0.4202], ["N", 0.3333, 1.0, 0.4202], ["N", 0.1667, 0.1667, 0.4202], ["N", 0.3333, 0.5, 0.4202], ["N", 0.5, 0.8333, 0.4202], ["N", 0.5, 0.3333, 0.4202], ["N", 0.6667, 0.6667, 0.4202], ["N", 0.8333, 1.0, 0.4202], ["N", 0.6667, 0.1667, 0.4202], ["N", 0.8333, 0.5, 0.4202], ["N", 0.0, 0.8333, 0.4202], ["N", 1.0, 0.3333, 0.4202], ["Ga", 0.1667, 0.6667, 0.3832], ["Ga", 0.3333, 1.0, 0.3832], ["Ga", 0.1667, 0.1667, 0.3832], ["Ga", 0.3333, 0.5, 0.3832], ["Ga", 0.5, 0.8333, 0.3832], ["Ga", 0.5, 0.3333, 0.3832], ["Ga", 0.6667, 0.6667, 0.3832], ["Ga", 0.8333, 1.0, 0.3832], ["Ga", 0.6667, 0.1667, 0.3832], ["Ga", 0.8333, 0.5, 0.3832], ["Ga", 0.0, 0.8333, 0.3832], ["Ga", 1.0, 0.3333, 0.3832], ["N", 0.0, 0.5, 0.3711], ["N", 0.1667, 0.8333, 0.3711], ["N", 0.0, 0.0, 0.3711], ["N", 0.1667, 0.3333, 0.3711], ["N", 0.3333, 0.6667, 0.3711], ["N", 0.3333, 0.1667, 0.3711], ["N", 0.5, 0.5, 0.3711], ["N", 0.6667, 0.8333, 0.3711], ["N", 0.5, 0.0, 0.3711], ["N", 0.6667, 0.3333, 0.3711], ["N", 0.8333, 0.6667, 0.3711], ["N", 0.8333, 0.1667, 0.3711], ["Ga", 0.0, 0.5, 0.3341], ["Ga", 0.1667, 0.8333, 0.3341], ["Ga", 0.0, 0.0, 0.3341], ["Ga", 0.1667, 0.3333, 0.3341], ["Ga", 0.3333, 0.6667, 0.3341], ["Ga", 0.3333, 0.1667, 0.3341], ["Ga", 0.5, 0.5, 0.3341], ["Ga", 0.6667, 0.8333, 0.3341], ["Ga", 0.5, 0.0, 0.3341], ["Ga", 0.6667, 0.3333, 0.3341], ["Ga", 0.8333, 0.6667, 0.3341], ["Ga", 0.8333, 0.1667, 0.3341], ["N", 0.1667, 0.6667, 0.322], ["N", 0.3333, 1.0, 0.322], ["N", 0.1667, 0.1667, 0.322], ["N", 0.3333, 0.5, 0.322], ["N", 0.5, 0.8333, 0.322], ["N", 0.5, 0.3333, 0.322], ["N", 0.6667, 0.6667, 0.322], ["N", 0.8333, 1.0, 0.322], ["N", 0.6667, 0.1667, 0.322], ["N", 0.8333, 0.5, 0.322], ["N", 0.0, 0.8333, 0.322], ["N", 1.0, 0.3333, 0.322], ["H", 0.3333, 1.0, 0.3027], ["H", 0.1667, 0.1667, 0.3027], ["H", 0.3333, 0.5, 0.3027], ["H", 0.5, 0.8333, 0.3027], ["H", 0.6667, 0.6667, 0.3027], ["H", 0.6667, 0.1667, 0.3027], ["H", 0.8333, 0.5, 0.3027], ["H", 0.0, 0.8333, 0.3027], ["H", 1.0, 0.3333, 0.3027], ["Ga", 0.0012, 0.5004, 0.0016], ["Ga", 0.1717, 0.8358, 0.0023], ["Ga", 0.0004, 0.999, 0.0007], ["Ga", 0.1687, 0.3353, 0.0014], ["Ga", 0.3363, 0.6651, 0.9997], ["Ga", 0.3363, 0.1705, 0.9998], ["Ga", 0.5037, 0.498, 0.9992], ["Ga", 0.6657, 0.8308, 0.9987], ["Ga", 0.4994, 0.9966, 0.9967], ["Ga", 0.6706, 0.3399, 0.0004], ["Ga", 0.8402, 0.6721, 0.0026], ["Ga", 0.8346, 0.1687, 0.9997], ["N", 0.1704, 0.6658, 0.012], ["N", 0.3403, 0.0051, 0.0116], ["N", 0.1668, 0.1669, 0.012], ["N", 0.3375, 0.4996, 0.0124], ["N", 0.5013, 0.8342, 0.0115], ["N", 0.5032, 0.3349, 0.0127], ["N", 0.6698, 0.6668, 0.0117], ["N", 0.8313, 0.9994, 0.0111], ["N", 0.6652, 0.1669, 0.0102], ["N", 0.8382, 0.5042, 0.0137], ["N", 0.004, 0.8359, 0.0142], ["N", 0.0002, 0.3337, 0.0131], ["Ga", 0.1675, 0.6662, 0.0491], ["Ga", 0.3358, 0.0017, 0.0486], ["Ga", 0.1669, 0.1665, 0.049], ["Ga", 0.3344, 0.5003, 0.049], ["Ga", 0.5003, 0.8341, 0.0484], ["Ga", 0.5005, 0.334, 0.0491], ["Ga", 0.6665, 0.6666, 0.0488], ["Ga", 0.8326, 0.9996, 0.0485], ["Ga", 0.6657, 0.1661, 0.048], ["Ga", 0.8338, 0.5003, 0.0498], ["Ga", 0.0005, 0.8337, 0.0501], ["Ga", 0.9997, 0.3331, 0.0495], ["N", 0.0, 0.5, 0.0612], ["N", 0.1667, 0.8333, 0.0612], ["N", 0.0, 0.0, 0.0612], ["N", 0.1667, 0.3333, 0.0612], ["N", 0.3333, 0.6667, 0.0612], ["N", 0.3333, 0.1667, 0.0612], ["N", 0.5, 0.5, 0.0612], ["N", 0.6667, 0.8333, 0.0612], ["N", 0.5, 0.0, 0.0612], ["N", 0.6667, 0.3333, 0.0612], ["N", 0.8333, 0.6667, 0.0612], ["N", 0.8333, 0.1667, 0.0612], ["Ga", 0.0, 0.5, 0.0982], ["Ga", 0.1667, 0.8333, 0.0982], ["Ga", 0.0, 0.0, 0.0982], ["Ga", 0.1667, 0.3333, 0.0982], ["Ga", 0.3333, 0.6667, 0.0982], ["Ga", 0.3333, 0.1667, 0.0982], ["Ga", 0.5, 0.5, 0.0982], ["Ga", 0.6667, 0.8333, 0.0982], ["Ga", 0.5, 0.0, 0.0982], ["Ga", 0.6667, 0.3333, 0.0982], ["Ga", 0.8333, 0.6667, 0.0982], ["Ga", 0.8333, 0.1667, 0.0982], ["N", 0.1667, 0.6667, 0.1103], ["N", 0.3333, 1.0, 0.1103], ["N", 0.1667, 0.1667, 0.1103], ["N", 0.3333, 0.5, 0.1103], ["N", 0.5, 0.8333, 0.1103], ["N", 0.5, 0.3333, 0.1103], ["N", 0.6667, 0.6667, 0.1103], ["N", 0.8333, 1.0, 0.1103], ["N", 0.6667, 0.1667, 0.1103], ["N", 0.8333, 0.5, 0.1103], ["N", 0.0, 0.8333, 0.1103], ["N", 1.0, 0.3333, 0.1103], ["Ga", 0.1667, 0.6667, 0.1473], ["Ga", 0.3333, 1.0, 0.1473], ["Ga", 0.1667, 0.1667, 0.1473], ["Ga", 0.3333, 0.5, 0.1473], ["Ga", 0.5, 0.8333, 0.1473], ["Ga", 0.5, 0.3333, 0.1473], ["Ga", 0.6667, 0.6667, 0.1473], ["Ga", 0.8333, 1.0, 0.1473], ["Ga", 0.6667, 0.1667, 0.1473], ["Ga", 0.8333, 0.5, 0.1473], ["Ga", 0.0, 0.8333, 0.1473], ["Ga", 1.0, 0.3333, 0.1473], ["N", 0.0, 0.5, 0.1594], ["N", 0.1667, 0.8333, 0.1594], ["N", 0.0, 0.0, 0.1594], ["N", 0.1667, 0.3333, 0.1594], ["N", 0.3333, 0.6667, 0.1594], ["N", 0.3333, 0.1667, 0.1594], ["N", 0.5, 0.5, 0.1594], ["N", 0.6667, 0.8333, 0.1594], ["N", 0.5, 0.0, 0.1594], ["N", 0.6667, 0.3333, 0.1594], ["N", 0.8333, 0.6667, 0.1594], ["N", 0.8333, 0.1667, 0.1594], ["Ga", 0.0, 0.5, 0.1964], ["Ga", 0.1667, 0.8333, 0.1964], ["Ga", 0.0, 0.0, 0.1964], ["Ga", 0.1667, 0.3333, 0.1964], ["Ga", 0.3333, 0.6667, 0.1964], ["Ga", 0.3333, 0.1667, 0.1964], ["Ga", 0.5, 0.5, 0.1964], ["Ga", 0.6667, 0.8333, 0.1964], ["Ga", 0.5, 0.0, 0.1964], ["Ga", 0.6667, 0.3333, 0.1964], ["Ga", 0.8333, 0.6667, 0.1964], ["Ga", 0.8333, 0.1667, 0.1964], ["N", 0.1667, 0.6667, 0.2085], ["N", 0.3333, 1.0, 0.2085], ["N", 0.1667, 0.1667, 0.2085], ["N", 0.3333, 0.5, 0.2085], ["N", 0.5, 0.8333, 0.2085], ["N", 0.5, 0.3333, 0.2085], ["N", 0.6667, 0.6667, 0.2085], ["N", 0.8333, 1.0, 0.2085], ["N", 0.6667, 0.1667, 0.2085], ["N", 0.8333, 0.5, 0.2085], ["N", 0.0, 0.8333, 0.2085], ["N", 1.0, 0.3333, 0.2085], ["H", 0.3333, 1.0, 0.2278], ["H", 0.1667, 0.1667, 0.2278], ["H", 0.3333, 0.5, 0.2278], ["H", 0.5, 0.8333, 0.2278], ["H", 0.6667, 0.6667, 0.2278], ["H", 0.6667, 0.1667, 0.2278], ["H", 0.8333, 0.5, 0.2278], ["H", 0.0, 0.8333, 0.2278], ["H", 1.0, 0.3333, 0.2278], ["Si", 0.3352, 0.1325, 0.5947], ["O", 0.2961, 0.9917, 0.6096], ["O", 0.2763, 0.1533, 0.9174], ["O", 0.134, 0.2955, 0.787], ["Si", 0.7586, 0.034, 0.5838], ["O", 0.3209, 0.1831, 0.7903], ["O", 0.9127, 0.9681, 0.8366], ["O", 0.965, 0.4849, 0.9659], ["O", 0.9893, 0.9578, 0.9672], ["O", 0.3668, 0.4627, 0.9253], ["O", 0.3546, 0.216, 0.9664], ["Nb", 0.4362, 0.5877, 0.6319], ["O", 0.0308, 0.8983, 0.7931], ["O", 0.0435, 0.2162, 0.922], ["Si", 0.7288, 0.1751, 0.9003], ["O", 0.7713, 0.8897, 0.7892], ["Nb", 0.5781, 0.5188, 0.8205], ["O", 0.2584, 0.84, 0.6511], ["Nb", 0.4687, 0.8286, 0.5857], ["O", 0.4919, 0.9669, 0.9623], ["O", 0.9849, 0.5099, 0.5655], ["O", 0.363, 0.3061, 0.7486], ["O", 0.8471, 0.162, 0.8069], ["Nb", 0.0039, 0.2118, 0.8879], ["O", 0.1811, 0.9441, 0.8836], ["Nb", 0.0052, 0.329, 0.9461], ["O", 0.0864, 0.1284, 0.8728], ["O", 0.5479, 0.4493, 0.7842], ["O", 0.811, 0.1203, 0.8817], ["O", 0.3495, 0.5374, 0.7646], ["Nb", 0.4243, 0.927, 0.7395], ["O", 0.0894, 0.3951, 0.8748], ["Nb", 0.0475, 0.9368, 0.8603], ["O", 0.4234, 0.6809, 0.662], ["O", 0.6414, 0.6971, 0.9164], ["Nb", 0.7218, 0.0232, 0.785], ["O", 0.1079, 0.51, 0.9256], ["O", 0.5533, 0.5025, 0.6287], ["O", 0.8806, 0.8444, 0.8829], ["Nb", 0.4869, 0.6501, 0.9452], ["O", 0.2191, 0.1727, 0.6056], ["O", 0.8151, 0.5405, 0.7504], ["O", 0.4575, 0.952, 0.5627], ["Nb", 0.4306, 0.7541, 0.8789], ["O", 0.683, 0.7045, 0.8381], ["O", 0.5878, 0.3867, 0.8353], ["Si", 0.4722, 0.9413, 0.9325], ["O", 0.8419, 0.5398, 0.926], ["O", 0.3311, 0.9891, 0.7669], ["O", 0.6275, 0.9973, 0.6017], ["Nb", 0.0723, 0.1577, 0.5855], ["O", 0.0714, 0.8815, 0.9268], ["Nb", 0.3994, 0.3217, 0.9366], ["O", 0.3489, 0.6475, 0.9653], ["O", 0.3142, 0.7694, 0.6078], ["Si", 0.8442, 0.5211, 0.9559], ["O", 0.1301, 0.794, 0.5642], ["Si", 0.2655, 0.6205, 0.7711], ["O", 0.8923, 0.6854, 0.9658], ["Nb", 0.746, 0.4645, 0.7787], ["O", 0.4471, 0.6048, 0.8764], ["O", 0.2723, 0.4669, 0.6212], ["O", 0.5304, 0.7189, 0.6076], ["O", 0.896, 0.0741, 0.602], ["Si", 0.0327, 0.8496, 0.9564], ["O", 0.6643, 0.2556, 0.8841], ["Nb", 0.725, 0.4385, 0.8973], ["O", 0.399, 0.6789, 0.5625], ["O", 0.4116, 0.8691, 0.7052], ["O", 0.381, 0.4547, 0.815], ["O", 0.9131, 0.5288, 0.8807], ["Nb", 0.9777, 0.6553, 0.5819], ["O", 0.2286, 0.6993, 0.8837], ["Nb", 0.6873, 0.7293, 0.8834], ["O", 0.0638, 0.7386, 0.6142], ["O", 0.6128, 0.2639, 0.7695], ["O", 0.1027, 0.5043, 0.7709], ["O", 0.5542, 0.9478, 0.8045], ["O", 0.1428, 0.3116, 0.5648], ["O", 0.4984, 0.4994, 0.9642], ["O", 0.85, 0.688, 0.5645], ["Nb", 0.434, 0.1906, 0.7574], ["O", 0.4944, 0.2513, 0.6024], ["Nb", 0.3138, 0.7523, 0.6766], ["O", 0.6323, 0.7834, 0.9649], ["O", 0.8619, 0.3029, 0.915], ["Nb", 0.216, 0.9971, 0.8029], ["O", 0.8253, 0.166, 0.5646], ["O", 0.2985, 0.7417, 0.7507], ["O", 0.2964, 0.8937, 0.8154], ["Nb", 0.3309, 0.3794, 0.7816], ["O", 0.6281, 0.8647, 0.8788], ["O", 0.8668, 0.4069, 0.7941], ["O", 0.1638, 0.8459, 0.9684], ["O", 0.8538, 0.1827, 0.7603], ["Nb", 0.6003, 0.4463, 0.5985], ["Nb", 0.0733, 0.5356, 0.8929], ["O", 0.1665, 0.6116, 0.6875], ["O", 0.6144, 0.0563, 0.9179], ["Nb", 0.857, 0.8191, 0.8158], ["Si", 0.4011, 0.8319, 0.8155], ["O", 0.5905, 0.9681, 0.7537], ["O", 0.4174, 0.7978, 0.8445], ["O", 0.1918, 0.0502, 0.8344], ["O", 0.7832, 0.501, 0.5999], ["O", 0.5659, 0.3598, 0.9209], ["O", 0.5437, 0.4804, 0.5673], ["O", 0.4486, 0.7902, 0.9203], ["O", 0.1464, 0.3526, 0.9671], ["O", 0.3444, 0.9567, 0.9211], ["O", 0.7745, 0.6184, 0.8021], ["O", 0.8582, 0.198, 0.9651], ["Si", 0.2216, 0.9875, 0.9132], ["Si", 0.2281, 0.836, 0.6211], ["O", 0.0236, 0.0163, 0.5633], ["O", 0.9785, 0.7817, 0.8391], ["O", 0.6984, 0.4087, 0.9679], ["O", 0.453, 0.1079, 0.7276], ["O", 0.6846, 0.8887, 0.5661], ["Nb", 0.9671, 0.3169, 0.783], ["O", 0.3288, 0.6928, 0.7984], ["O", 0.3243, 0.1359, 0.5646], ["O", 0.6699, 0.5408, 0.879]]}, "structure_after_r2scan": {"lattice_angstrom": [[9.567, 5.524, 0.0], [-9.567, 5.524, 0.0], [0.0, 0.0, 52.888]], "sites_fractional": [["Ga", 0.002, 0.5007, 0.5312], ["Ga", 0.1665, 0.8314, 0.5309], ["Ga", 0.0033, 0.0012, 0.529], ["Ga", 0.1658, 0.3331, 0.5299], ["Ga", 0.3414, 0.6686, 0.5301], ["Ga", 0.3309, 0.1609, 0.5307], ["Ga", 0.503, 0.501, 0.5335], ["Ga", 0.6693, 0.841, 0.5322], ["Ga", 0.4935, 0.9945, 0.5299], ["Ga", 0.6671, 0.334, 0.5247], ["Ga", 0.8335, 0.6726, 0.53], ["Ga", 0.833, 0.1671, 0.5305], ["N", 0.1705, 0.665, 0.5188], ["N", 0.3297, 0.9968, 0.5176], ["N", 0.1699, 0.1689, 0.5179], ["N", 0.3366, 0.4969, 0.5192], ["N", 0.5054, 0.8361, 0.5172], ["N", 0.4981, 0.3324, 0.519], ["N", 0.6643, 0.6697, 0.5198], ["N", 0.8363, 0.0024, 0.5182], ["N", 0.6634, 0.1647, 0.5184], ["N", 0.834, 0.5029, 0.5183], ["N", 0.0016, 0.8346, 0.5176], ["N", 0.9985, 0.3344, 0.5185], ["Ga", 0.1678, 0.6668, 0.4819], ["Ga", 0.3324, 0.9991, 0.4813], ["Ga", 0.1671, 0.167, 0.4813], ["Ga", 0.3341, 0.4996, 0.482], ["Ga", 0.5012, 0.8335, 0.4812], ["Ga", 0.4976, 0.3334, 0.4814], ["Ga", 0.6655, 0.6675, 0.4824], ["Ga", 0.8332, 0.9995, 0.4816], ["Ga", 0.666, 0.1645, 0.481], ["Ga", 0.8353, 0.5021, 0.4809], ["Ga", 0.0009, 0.834, 0.4812], ["Ga", 0.9999, 0.3337, 0.4816], ["N", 0.0, 0.5, 0.4693], ["N", 0.1667, 0.8333, 0.4693], ["N", 0.0, 0.0, 0.4693], ["N", 0.1667, 0.3333, 0.4693], ["N", 0.3333, 0.6667, 0.4693], ["N", 0.3333, 0.1667, 0.4693], ["N", 0.5, 0.5, 0.4693], ["N", 0.6667, 0.8333, 0.4693], ["N", 0.5, 0.0, 0.4693], ["N", 0.6667, 0.3333, 0.4693], ["N", 0.8333, 0.6667, 0.4693], ["N", 0.8333, 0.1667, 0.4693], ["Ga", 0.0, 0.5, 0.4323], ["Ga", 0.1667, 0.8333, 0.4323], ["Ga", 0.0, 0.0, 0.4323], ["Ga", 0.1667, 0.3333, 0.4323], ["Ga", 0.3333, 0.6667, 0.4323], ["Ga", 0.3333, 0.1667, 0.4323], ["Ga", 0.5, 0.5, 0.4323], ["Ga", 0.6667, 0.8333, 0.4323], ["Ga", 0.5, 0.0, 0.4323], ["Ga", 0.6667, 0.3333, 0.4323], ["Ga", 0.8333, 0.6667, 0.4323], ["Ga", 0.8333, 0.1667, 0.4323], ["N", 0.1667, 0.6667, 0.4202], ["N", 0.3333, 1.0, 0.4202], ["N", 0.1667, 0.1667, 0.4202], ["N", 0.3333, 0.5, 0.4202], ["N", 0.5, 0.8333, 0.4202], ["N", 0.5, 0.3333, 0.4202], ["N", 0.6667, 0.6667, 0.4202], ["N", 0.8333, 1.0, 0.4202], ["N", 0.6667, 0.1667, 0.4202], ["N", 0.8333, 0.5, 0.4202], ["N", 0.0, 0.8333, 0.4202], ["N", 1.0, 0.3333, 0.4202], ["Ga", 0.1667, 0.6667, 0.3832], ["Ga", 0.3333, 1.0, 0.3832], ["Ga", 0.1667, 0.1667, 0.3832], ["Ga", 0.3333, 0.5, 0.3832], ["Ga", 0.5, 0.8333, 0.3832], ["Ga", 0.5, 0.3333, 0.3832], ["Ga", 0.6667, 0.6667, 0.3832], ["Ga", 0.8333, 1.0, 0.3832], ["Ga", 0.6667, 0.1667, 0.3832], ["Ga", 0.8333, 0.5, 0.3832], ["Ga", 0.0, 0.8333, 0.3832], ["Ga", 1.0, 0.3333, 0.3832], ["N", 0.0, 0.5, 0.3711], ["N", 0.1667, 0.8333, 0.3711], ["N", 0.0, 0.0, 0.3711], ["N", 0.1667, 0.3333, 0.3711], ["N", 0.3333, 0.6667, 0.3711], ["N", 0.3333, 0.1667, 0.3711], ["N", 0.5, 0.5, 0.3711], ["N", 0.6667, 0.8333, 0.3711], ["N", 0.5, 0.0, 0.3711], ["N", 0.6667, 0.3333, 0.3711], ["N", 0.8333, 0.6667, 0.3711], ["N", 0.8333, 0.1667, 0.3711], ["Ga", 0.0, 0.5, 0.3341], ["Ga", 0.1667, 0.8333, 0.3341], ["Ga", 0.0, 0.0, 0.3341], ["Ga", 0.1667, 0.3333, 0.3341], ["Ga", 0.3333, 0.6667, 0.3341], ["Ga", 0.3333, 0.1667, 0.3341], ["Ga", 0.5, 0.5, 0.3341], ["Ga", 0.6667, 0.8333, 0.3341], ["Ga", 0.5, 0.0, 0.3341], ["Ga", 0.6667, 0.3333, 0.3341], ["Ga", 0.8333, 0.6667, 0.3341], ["Ga", 0.8333, 0.1667, 0.3341], ["N", 0.1667, 0.6667, 0.322], ["N", 0.3333, 1.0, 0.322], ["N", 0.1667, 0.1667, 0.322], ["N", 0.3333, 0.5, 0.322], ["N", 0.5, 0.8333, 0.322], ["N", 0.5, 0.3333, 0.322], ["N", 0.6667, 0.6667, 0.322], ["N", 0.8333, 1.0, 0.322], ["N", 0.6667, 0.1667, 0.322], ["N", 0.8333, 0.5, 0.322], ["N", 0.0, 0.8333, 0.322], ["N", 1.0, 0.3333, 0.322], ["H", 0.3333, 1.0, 0.3027], ["H", 0.1667, 0.1667, 0.3027], ["H", 0.3333, 0.5, 0.3027], ["H", 0.5, 0.8333, 0.3027], ["H", 0.6667, 0.6667, 0.3027], ["H", 0.6667, 0.1667, 0.3027], ["H", 0.8333, 0.5, 0.3027], ["H", 0.0, 0.8333, 0.3027], ["H", 1.0, 0.3333, 0.3027], ["Ga", 0.999, 0.4991, 0.0015], ["Ga", 0.1688, 0.8349, 0.0018], ["Ga", 0.9971, 0.9971, 0.0008], ["Ga", 0.1659, 0.3328, 0.0016], ["Ga", 0.3332, 0.6645, 0.0001], ["Ga", 0.3337, 0.1695, 0.0002], ["Ga", 0.5004, 0.4975, 0.9993], ["Ga", 0.6625, 0.8295, 0.9986], ["Ga", 0.4949, 0.9952, 0.9966], ["Ga", 0.6684, 0.3391, 0.9998], ["Ga", 0.8372, 0.6695, 0.0022], ["Ga", 0.8311, 0.1673, 0.9999], ["N", 0.1674, 0.6655, 0.0121], ["N", 0.3367, 0.0035, 0.0116], ["N", 0.1639, 0.1646, 0.0122], ["N", 0.3344, 0.4983, 0.0125], ["N", 0.4988, 0.834, 0.0115], ["N", 0.5018, 0.3347, 0.0125], ["N", 0.6679, 0.666, 0.0115], ["N", 0.8285, 0.9982, 0.0111], ["N", 0.6617, 0.1658, 0.0101], ["N", 0.8354, 0.5027, 0.0135], ["N", 0.0007, 0.8333, 0.014], ["N", 0.998, 0.3326, 0.013], ["Ga", 0.167, 0.6664, 0.0491], ["Ga", 0.3351, 0.0013, 0.0486], ["Ga", 0.1665, 0.1662, 0.0491], ["Ga", 0.3339, 0.5, 0.0491], ["Ga", 0.5, 0.8342, 0.0484], ["Ga", 0.5005, 0.334, 0.049], ["Ga", 0.6664, 0.6666, 0.0488], ["Ga", 0.8321, 0.9994, 0.0485], ["Ga", 0.6649, 0.166, 0.048], ["Ga", 0.8334, 0.5002, 0.0497], ["Ga", 0.0001, 0.8333, 0.05], ["Ga", 0.9995, 0.333, 0.0495], ["N", 0.0, 0.5, 0.0612], ["N", 0.1667, 0.8333, 0.0612], ["N", 0.0, 0.0, 0.0612], ["N", 0.1667, 0.3333, 0.0612], ["N", 0.3333, 0.6667, 0.0612], ["N", 0.3333, 0.1667, 0.0612], ["N", 0.5, 0.5, 0.0612], ["N", 0.6667, 0.8333, 0.0612], ["N", 0.5, 0.0, 0.0612], ["N", 0.6667, 0.3333, 0.0612], ["N", 0.8333, 0.6667, 0.0612], ["N", 0.8333, 0.1667, 0.0612], ["Ga", 0.0, 0.5, 0.0982], ["Ga", 0.1667, 0.8333, 0.0982], ["Ga", 0.0, 0.0, 0.0982], ["Ga", 0.1667, 0.3333, 0.0982], ["Ga", 0.3333, 0.6667, 0.0982], ["Ga", 0.3333, 0.1667, 0.0982], ["Ga", 0.5, 0.5, 0.0982], ["Ga", 0.6667, 0.8333, 0.0982], ["Ga", 0.5, 0.0, 0.0982], ["Ga", 0.6667, 0.3333, 0.0982], ["Ga", 0.8333, 0.6667, 0.0982], ["Ga", 0.8333, 0.1667, 0.0982], ["N", 0.1667, 0.6667, 0.1103], ["N", 0.3333, 1.0, 0.1103], ["N", 0.1667, 0.1667, 0.1103], ["N", 0.3333, 0.5, 0.1103], ["N", 0.5, 0.8333, 0.1103], ["N", 0.5, 0.3333, 0.1103], ["N", 0.6667, 0.6667, 0.1103], ["N", 0.8333, 1.0, 0.1103], ["N", 0.6667, 0.1667, 0.1103], ["N", 0.8333, 0.5, 0.1103], ["N", 0.0, 0.8333, 0.1103], ["N", 1.0, 0.3333, 0.1103], ["Ga", 0.1667, 0.6667, 0.1473], ["Ga", 0.3333, 1.0, 0.1473], ["Ga", 0.1667, 0.1667, 0.1473], ["Ga", 0.3333, 0.5, 0.1473], ["Ga", 0.5, 0.8333, 0.1473], ["Ga", 0.5, 0.3333, 0.1473], ["Ga", 0.6667, 0.6667, 0.1473], ["Ga", 0.8333, 1.0, 0.1473], ["Ga", 0.6667, 0.1667, 0.1473], ["Ga", 0.8333, 0.5, 0.1473], ["Ga", 0.0, 0.8333, 0.1473], ["Ga", 1.0, 0.3333, 0.1473], ["N", 0.0, 0.5, 0.1594], ["N", 0.1667, 0.8333, 0.1594], ["N", 0.0, 0.0, 0.1594], ["N", 0.1667, 0.3333, 0.1594], ["N", 0.3333, 0.6667, 0.1594], ["N", 0.3333, 0.1667, 0.1594], ["N", 0.5, 0.5, 0.1594], ["N", 0.6667, 0.8333, 0.1594], ["N", 0.5, 0.0, 0.1594], ["N", 0.6667, 0.3333, 0.1594], ["N", 0.8333, 0.6667, 0.1594], ["N", 0.8333, 0.1667, 0.1594], ["Ga", 0.0, 0.5, 0.1964], ["Ga", 0.1667, 0.8333, 0.1964], ["Ga", 0.0, 0.0, 0.1964], ["Ga", 0.1667, 0.3333, 0.1964], ["Ga", 0.3333, 0.6667, 0.1964], ["Ga", 0.3333, 0.1667, 0.1964], ["Ga", 0.5, 0.5, 0.1964], ["Ga", 0.6667, 0.8333, 0.1964], ["Ga", 0.5, 0.0, 0.1964], ["Ga", 0.6667, 0.3333, 0.1964], ["Ga", 0.8333, 0.6667, 0.1964], ["Ga", 0.8333, 0.1667, 0.1964], ["N", 0.1667, 0.6667, 0.2085], ["N", 0.3333, 1.0, 0.2085], ["N", 0.1667, 0.1667, 0.2085], ["N", 0.3333, 0.5, 0.2085], ["N", 0.5, 0.8333, 0.2085], ["N", 0.5, 0.3333, 0.2085], ["N", 0.6667, 0.6667, 0.2085], ["N", 0.8333, 1.0, 0.2085], ["N", 0.6667, 0.1667, 0.2085], ["N", 0.8333, 0.5, 0.2085], ["N", 0.0, 0.8333, 0.2085], ["N", 1.0, 0.3333, 0.2085], ["H", 0.3333, 1.0, 0.2278], ["H", 0.1667, 0.1667, 0.2278], ["H", 0.3333, 0.5, 0.2278], ["H", 0.5, 0.8333, 0.2278], ["H", 0.6667, 0.6667, 0.2278], ["H", 0.6667, 0.1667, 0.2278], ["H", 0.8333, 0.5, 0.2278], ["H", 0.0, 0.8333, 0.2278], ["H", 1.0, 0.3333, 0.2278], ["Si", 0.3321, 0.1276, 0.5943], ["O", 0.2917, 0.9877, 0.6097], ["O", 0.2659, 0.1549, 0.9176], ["O", 0.0794, 0.2704, 0.7883], ["Si", 0.7563, 0.0341, 0.584], ["O", 0.2682, 0.1602, 0.7883], ["O", 0.8751, 0.9511, 0.8343], ["O", 0.9628, 0.4792, 0.9663], ["O", 0.979, 0.9515, 0.9674], ["O", 0.3518, 0.4605, 0.9266], ["O", 0.3472, 0.2126, 0.9667], ["Nb", 0.4097, 0.569, 0.6299], ["O", 0.9898, 0.8654, 0.7928], ["O", 0.023, 0.1983, 0.9208], ["Si", 0.705, 0.1676, 0.9001], ["O", 0.7276, 0.8579, 0.7888], ["Nb", 0.5284, 0.4988, 0.8216], ["O", 0.2472, 0.8312, 0.6511], ["Nb", 0.4657, 0.8258, 0.5862], ["O", 0.4695, 0.962, 0.9622], ["O", 0.9795, 0.5082, 0.5655], ["O", 0.3061, 0.2873, 0.7481], ["O", 0.7863, 0.1261, 0.807], ["Nb", 0.9736, 0.2091, 0.8873], ["O", 0.1555, 0.952, 0.8827], ["Nb", 0.9995, 0.3122, 0.946], ["O", 0.0501, 0.1268, 0.8694], ["O", 0.4955, 0.4309, 0.7852], ["O", 0.78, 0.1117, 0.88], ["O", 0.2914, 0.512, 0.7659], ["Nb", 0.3668, 0.8923, 0.7395], ["O", 0.0568, 0.3967, 0.8771], ["Nb", 0.02, 0.9378, 0.859], ["O", 0.3762, 0.6419, 0.6609], ["O", 0.6184, 0.6993, 0.9157], ["Nb", 0.6674, 0.9821, 0.7854], ["O", 0.0931, 0.4898, 0.9273], ["O", 0.5281, 0.4854, 0.6281], ["O", 0.8488, 0.8448, 0.8815], ["Nb", 0.4728, 0.6476, 0.9455], ["O", 0.2206, 0.1732, 0.6054], ["O", 0.766, 0.5335, 0.7511], ["O", 0.4556, 0.95, 0.563], ["Nb", 0.3846, 0.7316, 0.8803], ["O", 0.6434, 0.6862, 0.8389], ["O", 0.5335, 0.3658, 0.8369], ["Si", 0.4513, 0.9363, 0.9324], ["O", 0.8549, 0.5296, 0.9243], ["O", 0.2809, 0.9638, 0.7682], ["O", 0.624, 0.9939, 0.6019], ["Nb", 0.0737, 0.1655, 0.5861], ["O", 0.0594, 0.8788, 0.9264], ["Nb", 0.3873, 0.3209, 0.9375], ["O", 0.3344, 0.6425, 0.9658], ["O", 0.3062, 0.7636, 0.6074], ["Si", 0.8456, 0.5155, 0.955], ["O", 0.1251, 0.7923, 0.5643], ["Si", 0.2004, 0.5884, 0.7717], ["O", 0.8864, 0.6791, 0.9645], ["Nb", 0.687, 0.4407, 0.7776], ["O", 0.4052, 0.5856, 0.8787], ["O", 0.2532, 0.4519, 0.6158], ["O", 0.5202, 0.7123, 0.6084], ["O", 0.8952, 0.0805, 0.602], ["Si", 0.0241, 0.8457, 0.9561], ["O", 0.6345, 0.2481, 0.8856], ["Nb", 0.7006, 0.4353, 0.8964], ["O", 0.3985, 0.6778, 0.5626], ["O", 0.3719, 0.8306, 0.7064], ["O", 0.3301, 0.434, 0.8159], ["O", 0.8749, 0.5097, 0.8782], ["Nb", 0.9713, 0.6529, 0.5819], ["O", 0.1853, 0.6859, 0.8884], ["Nb", 0.6567, 0.7278, 0.8822], ["O", 0.0565, 0.7366, 0.6141], ["O", 0.5505, 0.2503, 0.7632], ["O", 0.0385, 0.4691, 0.7705], ["O", 0.5007, 0.8932, 0.8053], ["O", 0.1423, 0.3149, 0.5645], ["O", 0.4906, 0.499, 0.9645], ["O", 0.8465, 0.689, 0.5643], ["Nb", 0.3671, 0.1623, 0.7543], ["O", 0.494, 0.2444, 0.6012], ["Nb", 0.2795, 0.725, 0.6763], ["O", 0.6198, 0.7814, 0.9649], ["O", 0.8471, 0.2899, 0.914], ["Nb", 0.1757, 0.9706, 0.8011], ["O", 0.8143, 0.1644, 0.5645], ["O", 0.2352, 0.7111, 0.7514], ["O", 0.259, 0.8786, 0.817], ["Nb", 0.2761, 0.3548, 0.783], ["O", 0.5817, 0.8499, 0.8774], ["O", 0.7952, 0.3638, 0.7915], ["O", 0.1562, 0.844, 0.9679], ["O", 0.8015, 0.1437, 0.7603], ["Nb", 0.592, 0.4403, 0.5986], ["Nb", 0.0278, 0.5251, 0.8974], ["O", 0.1213, 0.5931, 0.6858], ["O", 0.5974, 0.0503, 0.9187], ["Nb", 0.8205, 0.7921, 0.8165], ["Si", 0.3436, 0.7946, 0.8167], ["O", 0.5322, 0.9394, 0.7548], ["O", 0.3538, 0.7535, 0.8455], ["O", 0.153, 0.0374, 0.8322], ["O", 0.7766, 0.5039, 0.6005], ["O", 0.5602, 0.3694, 0.9232], ["O", 0.5378, 0.4764, 0.5673], ["O", 0.4237, 0.7828, 0.9212], ["O", 0.1399, 0.333, 0.967], ["O", 0.3289, 0.9554, 0.9189], ["O", 0.7248, 0.5887, 0.8035], ["O", 0.8467, 0.1909, 0.9652], ["Si", 0.2061, 0.9891, 0.9122], ["Si", 0.2214, 0.8312, 0.6209], ["O", 0.0223, 0.024, 0.5638], ["O", 0.9425, 0.7675, 0.8401], ["O", 0.6982, 0.4059, 0.967], ["O", 0.3676, 0.0578, 0.7258], ["O", 0.6847, 0.8873, 0.5666], ["Nb", 0.9061, 0.2806, 0.783], ["O", 0.2522, 0.6577, 0.7996], ["O", 0.3188, 0.1278, 0.5643], ["O", 0.6399, 0.5366, 0.8796]]}, "definitions": "The barrier for holes is the channel's valence edge less the insulator's, and that for electrons is the insulator's conduction edge less the channel's. By our own rule, the glass's valence edge passes over one filled level for every 20 anions, which in oxides usually puts it 0.2 to 0.7 eV under the highest, and with nitrogen can put it further. Its conduction edge passes over up to as many empty levels that are spread over fewer than ten atoms.", "run_times": ["r²SCAN and HSE06 on the channel's crystal (4 atoms): 11 s on 16 vCPUs (Intel Xeon).", "melt, quench and vibrations of the glass with PET-MAD, 6 runs (104 atoms): 1,826 to 2,383 s each on 4 vCPUs (AMD EPYC, Intel Xeon).", "r²SCAN relaxation of the glass in the DFT code, 6 runs (104 atoms): 190 to 416 s each on 16 vCPUs (AMD EPYC).", "levels of the glass in the DFT code, once with HSE06 and twice with dielectric-dependent PBE0, 6 runs (104 atoms): 345 to 528 s each on 16 vCPUs (AMD EPYC).", "melt and quench of the insulator on the channel with PET-MAD, 10 runs (291 atoms): 692 to 1,938 s each on 16 vCPUs (AMD EPYC, Intel Xeon).", "r²SCAN relaxation of the stack in the DFT code, 10 runs (381 atoms): 486 to 2,155 s each on 16 vCPUs (AMD EPYC, Intel Xeon)."]}